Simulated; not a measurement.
{"formula": "NaLiTa2Se4", "space_group": "P-3m1", "property": "Bader charges", "method": {"name": "r²SCAN, with Bader's analysis of the density", "program": "our DFT code", "known_error": "In our tests on over 100 crystals, our DFT code's and VASP's mean charges of an element differed by 0.01 e in the median, and by about 0.3 e at most, in perchlorates, where our DFT code's match a calculation with all the electrons."}, "notes": ["A Bader charge is not an oxidation state: in a salt it's usually smaller, and in an alloy it also counts how the atoms share the space.", "Our own script averages the atoms' charges, and gives any maximum of the density on a bond between two like atoms of a non-metal or metalloid to those atoms.", "The values leave out spin–orbit coupling."], "structure": {"cell": {"a": 3.52, "c": 14.232}, "sites": [["Na", "1a", 0, 0, 0], ["Li", "1b", 0, 0, 0.5], ["Ta", "2c", 0, 0, 0.2623], ["Se", "2d", "1/3", "2/3", 0.1466], ["Se", "2d", "1/3", "2/3", 0.3784]], "relaxed_in": "r²SCAN", "starting_structure": "a calculated one from the Open Quantum Materials Database"}, "values": {"mean_charges_e": {"Na": 0.84, "Li": 0.89, "Ta": 1.44, "Se": -1.15}, "mean_basin_volumes_Å3": {"Na": 9.0, "Li": 3.6, "Ta": 15.1, "Se": 27.5}}, "ground_state": {"method": "r²SCAN", "program": "our DFT code", "energy_above_hull_meV_per_atom": 1, "magnetic_order": "none"}, "notes_on_the_results": {"notes": ["The remaining notes are on the crystal's structure and ground state.", "At its size, the gap in r²SCAN is typically 20 to 40% too narrow, by our tests, and can be under half the real one."]}, "run_times": {"this_property": ["Our DFT code, r²SCAN single point with Bader charges (8 atoms, 324 k-points): 27 s on 4 vCPUs (Intel Xeon)."]}}